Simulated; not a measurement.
{"formula": "BaRhIn4", "space_group": "Cmcm", "property": "orbital make-up of the electronic states", "method": {"name": "r²SCAN, with Löwdin's projections of the states", "program": "our DFT code", "known_error": "In our tests on 61 crystals, our DFT code and VASP agreed within 0.05 eV on a centre and 1 point on a share nine times in ten, but another choice of orbitals often changes a share by 10 to 60% of itself, and typically moves a centre by 0.1 eV, or by 0.3 for an early metal's d and 0.7 for a metal's p."}, "notes": ["Our DFT code projects the states on free atoms' orbitals, made orthogonal by Löwdin's method, and our own script averages over energy, so counts and shares are approximate.", "A shell's centre is the mean energy of the middle 80% of its filled states, over all its element's atoms, and its marks are the means around their 10% and 90% points. Its count includes its share of the bonds, so a formally empty shell has one too.", "Energies are from the Fermi level, and states are counted down to −12 eV, or −17 for Ba 5p, In 5s and In 5p. A shell may have gaps between its marks, so its centre is a mean and needn't be a level. Weight in a distant band can pull a mark far out, and the centre too.", "Densities of states are of both spins, and are converged to about 5%, except beside narrow peaks and in dips. Those at the Fermi level are averaged over about 0.1 eV, so beside a steep edge they take in its tail.", "The rest of the states lies in shells that aren't named, such as most elements' outer s, or in no orbital, as between the atoms. Most metals' empty p shells aren't projected on, so their neighbours' counts and shares take in part of that weight.", "The empty d shell of Ba is projected on for the shares, and not for the counts.", "The d shell of Ba is wide enough to take in part of the neighbours' states, so its weight at the Fermi level can be too high.", "These states are calculated without spin–orbit coupling, which would split Ba 5p and In 5p."], "values": {"filled_shells": {"Ba 5p": {"electrons_per_atom": 5.9, "centre_eV": -13.4, "lower_mark_eV": -13.6, "upper_mark_eV": -12.4}, "Rh 4d": {"electrons_per_atom": 8.5, "centre_eV": -2.06, "lower_mark_eV": -3.6, "upper_mark_eV": -0.9}, "In 5s": {"electrons_per_atom": 1.2, "centre_eV": -5.2, "lower_mark_eV": -7.7, "upper_mark_eV": -2.0}, "In 5p": {"electrons_per_atom": 2.1, "centre_eV": -2.55, "lower_mark_eV": -7.3, "upper_mark_eV": -0.4}}, "states_at_the_fermi_level_per_eV_per_atom": 0.46, "mean_states_per_eV_per_atom_in_ranges_from_the_fermi_level": {"−1.5 to 0 eV": 0.67, "−0.3 to 0 eV": 0.55, "0 to 0.3 eV": 0.42, "0 to 1.5 eV": 0.38}, "shares_at_the_fermi_level_percent": {"In 5p": 53, "Ba 5d": 19, "Rh 4d": 17, "In 5s": 7, "the rest": 4}, "states_at_the_fermi_level_per_eV_per_atom_of_its_element": {"Ba 5d": 0.52, "Rh 4d": 0.46, "In 5s": 0.047, "In 5p": 0.37}}, "structure": {"cell": {"a": 4.614, "b": 17.93, "c": 7.467}, "sites": [["Ba", "4c", 0, 0.3814, 0.25], ["Rh", "4c", 0, 0.7244, 0.25], ["In", "4a", 0, 0, 0], ["In", "4c", 0, 0.5772, 0.25], ["In", "8f", 0, 0.1918, 0.0526]], "relaxed_in": "r²SCAN", "starting_structure": "a calculated one from the Alexandria database"}, "ground_state": {"method": "r²SCAN", "program": "our DFT code", "energy_above_hull_meV_per_atom": 50, "magnetic_order": "none"}, "notes_on_the_results": {"notes": ["Within 1.5 eV of the Fermi level the density of states, per eV and atom and averaged over about 0.1 eV, is highest (0.78) at −1.40 eV. Within 1.5 eV of the Fermi level it is lowest (0.34) at +0.50 eV.", "The remaining notes are on the crystal's structure and ground state.", "Another structure of this formula, one built by analogy with a form of BaIrIn₄, in space group Pmma, lies 32 meV per atom below the crystal."]}, "run_times": {"this_property": ["Our DFT code, r²SCAN single point with density of states, 2 runs (12 atoms, 320 k-points, 2,025-point k-mesh for the density of states): 38 to 66 s each on 16 vCPUs (AMD EPYC).", "Of these, the runs added for the analysis of the shells (methods run: r²SCAN) used 10 vCPU-minutes.", "Of these, the runs added for the analysis of the Fermi level (methods run: r²SCAN) used 18 vCPU-minutes.", "A calculation may also rest on runs that weren't added for it."]}}